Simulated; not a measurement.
{"formula": "WSe2", "space_group": "P6_3/mmc", "property": "point defect", "of": {"defect": "C on W's site"}, "method": {"name": "HSE06 supercell at one k-point, with the atoms relaxed from where r²SCAN+rVV10 left them after a search in PBEsol, and corrected for its size", "program": "VASP 6.6.1, with our DFT code for the band gap and the permittivities, and pydefect 0.10.1 for the correction", "known_error": "This sort of defect wasn't checked systematically, but donors' levels deeper than 0.1 eV were 0.3 eV from measured ones on average, and anion vacancies' 0.5 eV; those tests had no relaxation in the hybrid. This method failed a later check on impurities of many sorts, though it would have passed without the cases in Ge. It missed 11 of 52 measured levels, and we allowed at most a fifth. With each missed one put at a band edge, it was off by 17% of the gap on average, and a guess of mid-gap by 24%. That leaves out 54 more, which it hadn't settled or hadn't been run for. Of the 33 in hosts other than Ge it missed 2, and was off by 9%, against that guess's 24%."}, "notes": ["Charges from +2 to −4 were calculated, in a supercell of 54 atoms whose images lie 9.9 Å apart. There, at one mean-value k-point, away from Γ, VASP relaxed 33 defect structures with PBEsol, and then, with r²SCAN+rVV10, the best at each charge that the defect held. A relaxation stops, often at its first step in the second functional, once it is predicted to gain under 4 meV more in the first or 8 meV in the second, and that gain is counted. One that runs out of steps may have up to 50 meV left. The size correction (after Kumagai and Oba) uses a static permittivity of 6.4 to 14.6 by axis.", "An electron that might trap itself beside it wasn't sought. Only the nearest neighbours are listed, so longer bonds may be left out.", "The remaining notes are on the crystal's structure and ground state.", "The gap in r²SCAN+rVV10 is typically 20 to 30% too narrow, by our tests."], "caution": "Some of these results are doubtful; see the notes after them.", "values": {"stable_charges": null, "transition_levels": null}, "structure": {"cell": {"a": 3.3, "c": 13.149}, "sites": [["W", "2c", "1/3", "2/3", 0.25], ["Se", "4f", "1/3", "2/3", 0.6233]], "relaxed_in": "r²SCAN+rVV10", "starting_structure": "a measured one from the Crystallography Open Database"}, "ground_state": {"method": "r²SCAN+rVV10", "program": "our DFT code", "energy_above_hull_meV_per_atom": 0, "magnetic_order": "none"}, "notes_on_the_results": {"notes": ["The defect's levels aren't settled, since not every starting structure settled in the search for a distortion that traps a hole there. What follows is what came out all the same, and none of it is settled.", "VASP then relaxed the perfect cell and seven of the defect's structures in HSE06, on the same lattice but without dispersion forces. The perfect cell's atoms moved by up to 0.02 Å, which gained 0.13 eV, and the defect's structures were given the same moves beforehand. The valence-band top is the perfect cell's highest level, moved by r²SCAN's step from its k-point to the true top. The gap of 1.52 eV is HSE06's by our DFT code on r²SCAN's structure, plus the 0.02 eV by which relaxing widened it at the cell's k-point. These values leave out spin–orbit coupling, which narrows the ground state's gap by 0.08 eV.", "As the Fermi level rises through the gap, the defect's charge goes from +1 to −1, then −2. (+1/−1) lies 0.47 eV above the valence-band top and 1.05 eV below the conduction-band bottom. It takes more than one electron at once, but there the charge 0 lies 0.00 eV higher, so near that a negative U isn't shown. (−1/−2) lies 1.12 eV above the valence-band top and 0.40 eV below the conduction-band bottom.", "Counting from the valence-band top, the study from r²SCAN+rVV10's energies, in HSE06's gap of 1.50 eV on r²SCAN's structure, has (+1/0) at 0.35 eV; (0/−1) at 0.49 eV; (−1/−2) at 1.04 eV.", "At a charge of −1, with one unpaired electron and 50% of the atoms' spin on one W, it has 2 Se at 1.96 Å and 2 W at 2.13 to 2.27 Å, where W had 6 Se at 2.52 Å (of which 4 Se are now 2.72 to 3.84 Å away), and lies 1.5 Å off the site. At a charge of +1, with one unpaired electron and 60% of the atoms' spin on two W, it has 3 Se at 1.94 to 1.99 Å and 1 W at 2.22 Å, where W had 6 Se at 2.52 Å (of which 3 Se are now 2.93 to 3.85 Å away), and lies 1.3 Å off the site, and one Se atom has moved 0.7 Å towards the defect's site. At a charge of −2, it has 2 Se at 1.96 Å and 2 W at 2.13 to 2.27 Å, where W had 6 Se at 2.52 Å (of which 4 Se are now 2.75 to 3.81 Å away), and lies 1.5 Å off the site.", "At a charge of +2 it can rearrange, but the best such structure that was found misses being stable by 0.43 eV where it comes nearest: it has 4 Se at 1.99 to 2.02 Å, where W had 6 Se at 2.52 Å (of which 2 Se are now 3.35 to 3.39 Å away), and lies 0.9 Å off the site, and one Se atom has moved 1.0 Å towards the defect's site, and two Se have formed a bond of 2.86 Å.", "The defect's own relaxation in HSE06 gained 0.01 eV at +2, 0.04 eV at +1, 0.02 eV at 0, 0.02 eV at −1, 0.01 eV at −2, 0.01 eV at −3 and 0.02 eV at −4.", "At a charge of +1 the defect can capture an electron from the conduction-band bottom, which frees 1.04 eV. Its luminescence isn't settled, since with the atoms held the charge of 0 came out below its relaxed state, so these numbers are only for information. The relaxation is −0.26 eV within the cell, and −0.26 eV with the correction for its size, which would put the emission's peak at 1.31 eV. This capture is at the level (+1/0), 0.48 eV above the valence-band top and 1.04 eV below the conduction-band bottom. That isn't among the levels above, since the state at a charge of 0 misses being stable by 0.00 eV where it comes nearest. In that state, it has 4 Se at 1.97 to 2.69 Å and 2 W at 2.14 to 2.28 Å, where W had 6 Se at 2.52 Å (of which 2 Se are now 3.80 Å away), and lies 1.5 Å off the site.", "Not every starting structure settled in the search for a distortion that traps a hole at a charge of 0, so a lower state at a charge of +1 may have been missed.", "No functional gave this defect settled charges or levels, so there are none to compare.", "Across a series of dopants on W's site in this crystal, r²SCAN+rVV10, HSE06 and DD-RSH-CAM mostly agree on the trend of the levels that all three give as values. Among 15 dopants, 109 pairs of those levels have the same charges and lie at least 5% of the gap apart in some functional, and all three put 108 of these pairs in the same order. That leaves out any level that one of them doesn't settle, on which they may agree less. On whether a dopant can turn positive, negative, both or neither anywhere in the gap, they agree for 13 of the 15 whose stable charges all three give."]}, "run_times": {"this_property": ["Our DFT code, r²SCAN single point, 2 runs (6 atoms): 4 s (363 k-points) and 6 s (98 k-points) on 4 vCPUs.", "Our DFT code, r²SCAN single point with band energies, 3 runs (6 atoms): from 4 s (98 k-points, bands at 27 k-points) to 15 s (243 k-points, bands at 4 k-points) on 4 vCPUs, summing to 28 s.", "Our DFT code, HSE06 single point with band energies (6 atoms, 128 k-points, bands at 3 k-points): 21 s on 16 vCPUs (AMD EPYC).", "Our DFT code, r²SCAN DFPT Γ-point phonons, permittivity and Born charges with their ground state (6 atoms, 128 k-points, further k-points of its own for the field's response): 44 s on 4 vCPUs (AMD EPYC 9R45).", "pydefect, finite-size charge corrections, 48 runs: 2 to 4 s each on 4 vCPUs (AMD EPYC), summing to 2.1 min.", "Its runs, timed or not, include those on the perfect crystal, and the semilocal search for the defect's structures."]}}